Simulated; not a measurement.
{"formula": "Lu6UO12", "space_group": "R-3", "property": "electric field gradients and quadrupole couplings", "method": {"name": "r²SCAN", "program": "dft", "known_error": "In our tests on 74 crystals, 83 quadrupole couplings of various elements lay typically 10% from the measured ones, and within 25% four times in five, though small ones can be far off."}, "notes": ["The gradients are for atoms at rest. Vzz is the tensor's principal value of largest size. A coupling is the size of eQVzz/h, for the isotope's tabulated quadrupole moment Q (Stone, IAEA, INDC(NDS)-0833, 2021). A site's number counts its element's sites in the structure's order. The gradients are calculated with harder PAW data than usual, which can change the gradients at elements other than U by about a tenth.", "Spin–orbit coupling is left out, which can move the gradients at and beside Lu and U. In our tests it moved some heavy elements' by next to nothing, and Bi's in Bi₂Se₃ by over half.", "The remaining notes are on the crystal's structure and ground state.", "Where empty 5f levels set the gap, that in r²SCAN can be far narrower than a hybrid functional's, and we haven't tested it against measurement.", "With spin–orbit coupling a gap in r²SCAN is usually too narrow, so it needn't be nearer the real one than the gap without."], "values": {"sites": {"Lu": {"Vzz_1e21_V_per_m2": -24.4, "asymmetry": 0.37, "isotope": "175Lu", "quadrupole_coupling_size_MHz": 2057, "highest_NQR_line_MHz": 435}, "U": {"Vzz_1e21_V_per_m2": 57.3, "asymmetry": 0.0, "Vzz_axis": "along c"}, "O1": {"Vzz_1e21_V_per_m2": 1.99, "asymmetry": 0.66, "isotope": "17O", "quadrupole_coupling_size_MHz": 1.23, "highest_NQR_line_MHz": 0.345}, "O2": {"Vzz_1e21_V_per_m2": -1.04, "asymmetry": 0.45, "isotope": "17O", "quadrupole_coupling_size_MHz": 0.643, "highest_NQR_line_MHz": 0.186}}}, "structure": {"cell": {"a": 9.786, "c": 9.169}, "sites": [["Lu", "18f", 0.0348, 0.2495, 0.6399], ["U", "3a", 0, 0, 0], ["O", "18f", 0.0281, 0.2178, 0.3955], ["O", "18f", 0.0312, 0.1966, 0.884]], "relaxed_in": "r²SCAN", "starting_structure": "a calculated one from the Materials Project"}, "ground_state": {"method": "r²SCAN", "program": "dft", "energy_above_hull_meV_per_atom": 0, "magnetic_order": "none"}, "run_times": {"this_property": ["r²SCAN single point with electric field gradients (19 atoms, 160 k-points, 800 eV cutoff): 68 s on 4 vCPUs (AMD EPYC)."]}}